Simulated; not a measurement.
{"formula": "NaCuS2", "space_group": "Pnnm", "property": "refractive index and optical absorption", "method": {"name": "r²SCAN by independent particles, moved to HSE06's gap, without excitons, local fields, phonons or spin–orbit coupling", "program": "dft", "known_error": "In our tests on 54 crystals with direct gaps over 1.2 eV, it missed the refractive index measured below the gap by 3% on average, while Abbe numbers were about a quarter too high, and absorption near the edge was often only half the measured."}, "notes": ["The onsets share the error of HSE06's gap. In our tests on 80 compounds of Cu or Ag, HSE06 missed the measured gap by 0.35 eV on average, and was usually too narrow.", "Coordinates of k are in the reciprocal axes of the conventional cell.", "The remaining notes are on the crystal's structure and ground state.", "r²SCAN puts Cu's and Ag's filled d levels too high, so such a compound's gap is typically 0.6 to 1.1 eV too narrow, and can close."], "values": {"refractive_index_at_long_wavelengths": 2.87, "electronic_permittivity": 8.56, "refractive_index_at_589_nm": 5.2, "refractive_index_at_589_nm_by_polarisation": {"along a": 3.04, "along b": 2.89, "along c": 9.66}, "birefringence_at_long_wavelengths": 1.295, "birefringence_at_589_nm": 6.769, "abbe_number": null, "onset_of_direct_absorption_at_1_per_μm_eV": 2.0, "onset_above_band_gap_eV": 0.61, "onset_of_direct_absorption_at_10_per_μm_eV": 2.06, "direct_absorption_at_589_nm_per_μm": 30, "efficiency_of_an_ideal_solar_cell_0.5_μm_thick_by_direct_absorption_percent": 15.3}, "structure": {"cell": {"a": 6.561, "b": 7.166, "c": 3.35}, "sites": [["Na", "2a", 0, 0, 0], ["Cu", "2d", 0, 0.5, 0.5], ["S", "4g", 0.1666, 0.3673, 0]], "relaxed_in": "r²SCAN", "starting_structure": "a calculated one from the Alexandria database"}, "ground_state": {"method": "r²SCAN", "program": "dft", "energy_above_hull_meV_per_atom": 33, "magnetic_order": "none"}, "notes_on_the_results": {"notes": ["Every transition is moved up by 0.63 eV, which makes the least direct gap 1.90 eV, as in HSE06. The band gap in HSE06 is 1.40 eV, and without phonons nothing is absorbed between the two.", "The transition across r²SCAN's least direct gap, at a point near k = (0.23, 0.02, 0.21), is weak: its Kane energy 2|p|²/m is 0.05 eV, as a mean over polarisations (0.07 along a, 0.00 along b and 0.08 along c). The first transition at that point whose mean Kane energy is 1 eV or more lies 0.33 eV higher.", "The polarisations' onsets lie close together: their spread, from where one reaches 1 per μm to where all do, is 0.05 eV.", "Up to 9 eV, the mean ε₂, smoothed by 0.1 eV, has peaks of 22 at 2.2 eV, 2.7 at 5.5 eV, 4.9 at 6.2 eV and 6.3 at 8.5 eV.", "Light of 589 nm lies above the direct gap, so the index there is the real part of a complex one, which we haven't tested and which can change fast with the wavelength. The mean index doesn't rise from 656 nm to 486, where it is 3.90 and 3.29, so it has no Abbe number.", "The mean indices, the absorption, its onsets and the efficiency are from n and k averaged over the three principal polarisations, whose permittivities are the eigenvalues of the complex tensor. The electronic permittivity is the mean of those eigenvalues in the static limit, and so needn't be the mean index squared. At 589 nm the three polarisations have indices of 2.89, 3.04 and 9.66, and coefficients 4πk/λ of 4.4, 2.8 and 82 per μm. Where the polarisations differ much, a real film or powder can be far from their mean, depending on its grains' size and orientation.", "Sunlight (AM1.5G) offers 33.0 mA/cm² above the band gap of 1.40 eV, of which a film 500 nm thick on a mirror, with no reflection at its front, absorbs 15.4 by direct transitions. With only the radiative loss of a perfect absorber with that gap, a film's efficiency would be 15.3%. With so indirect a gap a real film also absorbs with a phonon's help, as silicon does, and could be far more efficient."]}, "run_times": {"this_property": ["HSE06 single point with band energies (8 atoms, 108 k-points, bands at 8 k-points): 28 s on 16 vCPUs (Intel Xeon).", "r²SCAN single point with independent-particle optics (8 atoms, 108 k-points, 71 bands, k·p interpolation between the k-points): 42 s on 4 vCPUs (Intel Xeon).", "r²SCAN single point with independent-particle optics (8 atoms, 108 k-points, 1 k-point for the optics, 12 empty bands): 22 s on 4 vCPUs (Intel Xeon).", "Together these used 12 vCPU-minutes."]}}